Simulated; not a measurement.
{"formula": "Pb2BrF3", "space_group": "C2/m", "property": "refractive index and optical absorption", "method": {"name": "r²SCAN with spin–orbit coupling, by independent particles, with the shift that would give HSE06's gap without the coupling, and without excitons, local fields or phonons", "program": "dft", "known_error": "In our tests it missed 15 measured gaps of compounds of Tl, Pb or Bi by 0.4 eV on average, mostly too low, and eight refractive indices were 4% too high."}, "notes": ["Each transition is smeared by 0.1 eV, which limits how well an onset is placed.", "In our tests on five halides of Tl or Pb, HSE06's gap with the coupling was 0.4 to 1.0 eV narrower than the measured one.", "The remaining notes are on the crystal's structure and ground state.", "Without spin–orbit coupling, the gap in r²SCAN of a halide of Tl or Pb is typically about 10% too narrow.", "With spin–orbit coupling a gap in r²SCAN is usually too narrow, so it needn't be nearer the real one than the gap without."], "caution": "The crystal's structure or ground state is in some doubt; see the notes after the results.", "values": {"refractive_index_at_long_wavelengths": 2.03, "electronic_permittivity": 4.12, "refractive_index_at_589_nm": 2.1, "refractive_index_at_589_nm_by_polarisation": {"nearly perpendicular to the ab plane": 2.04, "along b": 2.12, "at 8° from a": 2.15}, "birefringence_at_long_wavelengths": 0.095, "birefringence_at_589_nm": 0.113, "abbe_number": 19, "onset_of_direct_absorption_at_1_per_μm_eV": 4.29, "onset_above_band_gap_eV": 0.04, "onset_of_direct_absorption_at_10_per_μm_eV": 4.53, "direct_absorption_at_589_nm_per_μm": 0, "efficiency_of_an_ideal_solar_cell_0.5_μm_thick_by_direct_absorption_percent": 0.0}, "structure": {"cell": {"a": 16.726, "b": 4.313, "c": 7.861, "beta": 119.78}, "sites": [["Pb", "4i", 0.0211, 0, 0.2735], ["Pb", "4i", 0.2953, 0, 0.765], ["Br", "4i", 0.3571, 0, 0.2588], ["F", "4i", 0.0908, 0, 0.05], ["F", "4i", 0.1933, 0, 0.4206], ["F", "4i", 0.4387, 0, 0.7748]], "relaxed_in": "r²SCAN", "starting_structure": "a calculated one from the Alexandria database"}, "ground_state": {"method": "r²SCAN", "program": "dft", "energy_above_hull_meV_per_atom": 16, "magnetic_order": "none"}, "notes_on_the_results": {"notes": ["Every transition is moved up by 0.54 eV, which without the coupling would make the least direct gap 4.63 eV, as in HSE06. The coupling narrows r²SCAN's least direct gap by 0.35 eV, to 3.74 eV, which the shift makes 4.28 eV. It narrows r²SCAN's band gap by 0.36 eV, and the same change turns the 4.61 eV in HSE06 into 4.25 eV.", "The polarisations' onsets lie close together: their spread, from where one reaches 1 per μm to where all do, is 0.05 eV.", "Up to 11 eV, the mean ε₂, smoothed by 0.1 eV, has peaks of 6.0 at 5.4 eV and 6.0 at 7.2 eV.", "Without the coupling, by the same functional and shift, absorption would reach 1 per μm at 4.70 eV, which is 0.09 eV above its band gap of 4.61 eV; the spread between polarisations would be 0.30 eV; the index at 589 nm would be 2.05; the Abbe number would be 23.8; a film's efficiency would be 0.0%.", "The remaining notes are on the crystal's structure and ground state.", "Started from a learned potential's guess instead, DFT relaxes the crystal into another form, with space group C2/m and 20.29 Å³ per atom, which is 4 meV per atom lower."]}, "run_times": {"this_property": ["r²SCAN single point, 2 runs (12 atoms): 9 s (48 k-points) and 15 s (160 k-points) on 4 vCPUs (Intel Xeon).", "HSE06 single point with band energies (12 atoms, 36 k-points, bands at 8 k-points): 22 s on 16 vCPUs (Intel Xeon).", "r²SCAN+SOC single point with band energies (12 atoms, 48 k-points, with a search for the band edges over many further k-points): 26 s on 16 vCPUs (Intel Xeon).", "r²SCAN+SOC single point with independent-particle optics (12 atoms, 72 k-points, 1,944-point k-mesh for the optics, 208 bands): 13 min on 16 vCPUs (Intel Xeon).", "r²SCAN single point with independent-particle optics (12 atoms, 72 k-points, 1,944-point k-mesh for the optics, 104 bands): 94 s on 16 vCPUs (Intel Xeon).", "r²SCAN single point with independent-particle optics (12 atoms, 64 k-points, 32-point k-mesh for the optics, 104 bands, k·p interpolation between the k-points): 51 s on 4 vCPUs (Intel Xeon).", "Together these used 4.2 vCPU-hours."]}}